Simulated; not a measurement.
{"formula": "Rb2LiFeF6", "space_group": "R-3m", "property": "electronic permittivity and Born charges", "method": {"name": "HSE06 perturbation theory, with the ions held, on the structure from r²SCAN+U (U = 2.5 eV on Fe), in its magnetic order", "program": "dft", "known_error": "In our tests of HSE06 on 15 magnetic insulators, beside four in which it gave no value or didn't finish, the electronic permittivity was typically 6% from the measured one, and no crystal's mean error was much over 10%, except in two compounds of Eu, whose values were 20 and 51% too high."}, "notes": ["The indices and the reflectance, at normal incidence, hold well below the gap and above the vibrations, and the polarisability is by Clausius and Mossotti's relation. A single permittivity is a mean over directions, and the single index and the reflectance follow from the mean electronic permittivity. The principal indices are listed lowest first, and the birefringence is their spread.", "Tensors have x along a and y in the plane of a and b, and a Born tensor is that of the atom at its site's listed position, with a row for each direction of the field. An element's sites are numbered in the structure's order.", "The structure's stability wasn't tested in HSE06.", "The remaining notes are on the crystal's structure and ground state.", "In our tests on five chlorides and bromides, the gap in r²SCAN with a U was up to 1.5 eV too narrow. We have tested no fluoride, whose gap may be several eV too narrow.", "r²SCAN+U can choose the wrong magnetic order, or give one to a crystal that really has none."], "caution": "The crystal's structure or ground state is in some doubt; see the notes after the results.", "structure": {"cell": {"a": 5.869, "c": 28.662}, "sites": [["Rb", "6c", 0, 0, 0.1273], ["Rb", "6c", 0, 0, 0.2836], ["Li", "6c", 0, 0, 0.4038], ["Fe", "3a", 0, 0, 0], ["Fe", "3b", 0, 0, 0.5], ["F", "18h", 0.1502, 0.8498, 0.4585], ["F", "18h", 0.1587, 0.8413, 0.0386]], "relaxed_in": "r²SCAN+U (U = 2.5 eV on Fe)", "starting_structure": "a calculated one from the Materials Project"}, "values": {"electronic_permittivity": 2.22, "refractive_index": 1.49, "principal_refractive_indices": [1.488, 1.488, 1.49], "birefringence": 0.003, "reflectance_below_the_gap": 0.039, "electronic_polarisability_Å3_per_formula_unit": 9.81, "electronic_permittivity_tensor": [[2.21, 0, 0], [0, 2.21, 0], [0, 0, 2.22]], "born_charges_e": [{"site": "Rb1", "mean": 1.24, "tensor": [[1.26, 0, 0], [0, 1.26, 0], [0, 0, 1.2]]}, {"site": "Rb2", "mean": 1.28, "tensor": [[1.29, 0, 0], [0, 1.29, 0], [0, 0, 1.26]]}, {"site": "Li", "mean": 1.18, "tensor": [[1.13, 0, 0], [0, 1.13, 0], [0, 0, 1.28]]}, {"site": "Fe1", "mean": 3.22, "tensor": [[3.24, 0, 0], [0, 3.24, 0], [0, 0, 3.19]]}, {"site": "Fe2", "mean": 3.16, "tensor": [[3.11, 0, 0], [0, 3.11, 0], [0, 0, 3.25]]}, {"site": "F1", "mean": -1.14, "tensor": [[-1.22, 0.17, 0.33], [0.17, -1.02, -0.19], [0.27, -0.16, -1.19]]}, {"site": "F2", "mean": -1.15, "tensor": [[-1.3, 0.24, -0.32], [0.24, -1.03, 0.19], [-0.32, 0.18, -1.13]]}]}, "ground_state": {"method": "r²SCAN+U", "program": "dft", "energy_above_hull_meV_per_atom": 0, "magnetic_order": "ferrimagnetic", "kind_of_order_is_decided_in_this_method": false}, "notes_on_the_results": {"notes": ["The remaining notes are on the crystal's structure and ground state.", "The magnetic order is undecided, since the lowest states are too close to rank with confidence. Its opposed Fe moments are equal, as in an antiferromagnet, and it counts as ferrimagnetic only because no symmetry relates their sites."]}, "run_times": {"this_property": ["HSE06 single point (20 atoms, 16 k-points, spin-polarised): 30 s on 16 vCPUs (Intel Xeon).", "HSE06 DFPT permittivity and Born charges with their ground state (20 atoms, 16 k-points, further k-points of its own for the field's response, spin-polarised): 4.8 min on 32 vCPUs (Intel Xeon).", "Together these used 2.7 vCPU-hours."]}}